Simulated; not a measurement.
{"material": "amorphous Al₅₆Nb₄₄ oxide", "family": "amorphous high-κ oxides", "design": {"base": "Al", "second": "Nb", "second_percent": 44, "third": null, "third_percent": 0, "fourth": null, "fourth_percent": 0, "nitrogen": 0}, "nominal_atomic_percent": {"Al": 19.05, "Nb": 14.97, "O": 65.99}, "method": "One cell of this glass, which learned potentials quenched from the melt and DFT then relaxed. One cell's values scatter about the glass's. Springs kept the hot anions from pairing. So fast a quench leaves more disorder than a real glass has, and the composition may really crystallise or unmix. VASP then calculated the cells in r²SCAN+rVV10 at one k-point, without spin. A cell counts as relaxed if no force is over 0.15 eV/Å. A learned potential proposes how the ions follow a strain or a field, and directions in which it slides are pinned. That can leave one cell's modulus a fifth too high. The moduli are Voigt's averages, an upper bound. Neighbours are counted within 1.32 times the cation's usual distance to its three nearest anions, and their means are over the cations. The mean bond length averages each kind of bond's median. The formation energy is from the elements' crystals and molecules, whose runs had their own cutoff and k-meshes, with no correction. The electrons' responses are plain r²SCAN's. The spectrum is of independent electrons on a finer mesh, with the empty bands raised by HSE06's shift. Tauc's line is fitted where α is 30,000 to 200,000 per cm, and no gap is given where it ends well below the cells' lowest transitions. The index is at 633 nm, from ε∞ in a finite field, with that spectrum's dispersion.", "check_against_measurements": {"summary": "Against measurements on dense films and bulk glasses of oxides and oxynitrides, this method's mean error, and its root-mean-square error in a change, were: density 1% low and 5% (45 cases); Young's modulus 18% low and 21% (29 cases); index 1% high and 3% (34 cases); dielectric constant κ 3% low and 37% (76 cases); Tauc gap 13% low and 23% (31 cases, and 1 with no value). Over amorphous materials of all sorts, they were 1% high and 2% for 50 bond lengths, and 1% high and 13% for 53 coordination numbers. No formation energy or thermal conductivity was compared.", "properties": {"density": {"bar": "met", "least_change_taken_as_resolved": "12%"}, "Young's modulus": {"bar": "missed, with an error in a change of 21% (23% among films), against a bar of 11% and 64% for predicting no change", "least_change_taken_as_resolved": "26%"}, "refractive index": {"bar": "missed, with an error in a change of 4.1% among films, against a bar of 3.5% and 19% for predicting no change", "least_change_taken_as_resolved": "7%"}, "dielectric constant κ": {"bar": "missed, with an error in a change of 37% (45% among films), against a bar of 15% and 90% for predicting no change", "least_change_taken_as_resolved": "57%"}, "Tauc gap": {"bar": "missed, with an error in a change of 23%, against a bar of 9% and 39% for predicting no change", "least_change_taken_as_resolved": "26%"}, "mean bond length": {"bar": "missed, with an error in a change of 2.7% among films, against a bar of 2% and 22% for predicting no change", "least_change_taken_as_resolved": "4%"}, "mean coordination number": {"bar": "missed, with an error in a change of 13% (15% among films), against a bar of 10% and 69% for predicting no change", "least_change_taken_as_resolved": "17%"}}}, "atoms_in_the_cell": {"Al": 19, "Nb": 15, "O": 66}, "density_g_per_cm3": 3.936, "youngs_modulus_gpa": 110.662, "mean_coordination": 5.059, "mean_bond_length_angstrom": 1.882, "formation_energy_ev_per_atom": -3.033, "static_dielectric_constant": 12.034, "refractive_index": 1.915, "tauc_gap_ev": 4.521, "bulk_modulus_gpa": 89.501, "shear_modulus_gpa": 42.762, "electronic_dielectric_constant": 3.534, "hse06_gap_between_levels_at_gamma_ev": 3.927, "failures": [], "structure_from_the_learned_potential": {"cubic_cell_side_angstrom": 10.798, "positions_angstrom": {"Al": [[0.052, 3.771, 6.359], [10.466, 1.66, 4.506], [8.869, 4.526, 4.039], [7.103, 9.521, 0.19], [6.257, 1.785, 10.773], [3.109, 10.51, 8.581], [6.867, 1.161, 4.872], [3.98, 7.498, 7.598], [3.135, 5.016, 6.629], [7.87, 8.323, 8.551], [0.55, 10.501, 6.398], [5.77, 10.158, 6.974], [1.753, 9.349, 0.384], [9.967, 10.332, 9.267], [2.113, 2.011, 6.953], [5.918, 6.966, 2.227], [4.333, 10.699, 1.335], [8.355, 0.397, 7.01], [1.553, 1.595, 10.09]], "Nb": [[1.079, 9.214, 3.654], [8.367, 0.908, 1.941], [4.563, 9.207, 4.438], [5.988, 3.466, 2.978], [9.371, 2.619, 9.354], [0.532, 6.399, 2.324], [6.668, 5.549, 6.585], [8.076, 5.624, 0.419], [5.162, 2.315, 7.499], [3.509, 5.679, 3.149], [2.271, 2.762, 2.119], [0.467, 7.078, 7.102], [4.657, 7.907, 10.521], [10.561, 7.309, 10.106], [4.655, 4.536, 9.78]], "O": [[7.848, 3.868, 2.728], [9.974, 10.549, 7.52], [7.722, 5.402, 5.069], [2.141, 7.233, 3.213], [3.811, 2.095, 6.312], [3.411, 4.127, 0.093], [8.24, 1.565, 8.417], [10.18, 5.43, 3.325], [9.844, 1.404, 2.816], [6.938, 1.184, 3.064], [10.551, 8.017, 3.125], [2.412, 2.035, 8.681], [5.921, 10.41, 5.154], [10.137, 6.028, 0.76], [6.02, 2.763, 4.704], [0.236, 10.632, 4.597], [6.394, 5.182, 10.54], [4.851, 6.107, 6.58], [7.614, 6.457, 1.985], [6.085, 8.382, 1.138], [4.74, 10.201, 2.93], [3.86, 3.69, 2.903], [1.307, 2.263, 3.554], [8.02, 1.686, 0.215], [4.723, 8.751, 6.539], [10.606, 5.646, 6.241], [3.569, 9.19, 0.688], [8.406, 9.69, 9.734], [5.462, 2.636, 9.467], [8.606, 0.931, 5.329], [3.49, 8.728, 8.901], [7.396, 6.817, 7.656], [10.584, 1.15, 9.81], [6.217, 8.537, 9.545], [8.291, 9.934, 1.521], [0.504, 1.717, 6.177], [5.738, 2.799, 1.271], [8.479, 7.088, 10.084], [10.164, 3.529, 8.001], [5.813, 0.114, 0.314], [4.429, 6.576, 1.127], [8.874, 4.032, 10.476], [7.425, 9.658, 7.343], [3.222, 5.304, 4.854], [4.375, 6.458, 9.184], [2.442, 6.67, 7.084], [3.347, 1.323, 1.557], [1.237, 7.582, 0.65], [9.827, 7.9, 8.216], [2.095, 10.79, 7.169], [9.837, 3.357, 4.944], [6.551, 3.872, 7.353], [4.933, 7.54, 3.65], [5.551, 5.351, 3.055], [2.273, 10.782, 10.171], [2.752, 9.453, 4.63], [6.537, 1.223, 6.733], [1.877, 4.951, 2.234], [1.38, 9.97, 2.03], [4.745, 0.326, 8.137], [1.801, 3.831, 6.595], [4.047, 4.122, 7.967], [0.765, 6.307, 9.0], [0.604, 8.611, 6.055], [0.277, 9.243, 10.074], [1.152, 2.658, 0.611]]}}, "structure_relaxed_by_dft": {"cubic_cell_side_angstrom": 10.771, "positions_angstrom": {"Al": [[0.054, 3.755, 6.338], [10.396, 1.645, 4.5], [8.839, 4.512, 4.021], [7.08, 9.506, 0.192], [6.248, 1.784, 10.713], [3.106, 10.458, 8.565], [6.831, 1.198, 4.894], [3.971, 7.469, 7.583], [3.138, 5.005, 6.59], [7.859, 8.298, 8.538], [0.549, 10.474, 6.375], [5.759, 10.132, 6.971], [1.749, 9.327, 0.385], [9.942, 10.322, 9.249], [2.099, 2.0, 6.942], [5.938, 6.94, 2.25], [4.305, 10.69, 1.322], [8.343, 0.396, 6.994], [1.577, 1.611, 10.078]], "Nb": [[1.073, 9.176, 3.656], [8.272, 0.969, 1.959], [4.556, 9.195, 4.433], [5.948, 3.407, 2.983], [9.379, 2.625, 9.353], [0.537, 6.368, 2.298], [6.665, 5.534, 6.565], [8.053, 5.64, 0.41], [5.132, 2.313, 7.453], [3.528, 5.666, 3.121], [2.241, 2.771, 2.113], [0.472, 7.046, 7.066], [4.639, 7.867, 10.506], [10.562, 7.279, 10.053], [4.654, 4.511, 9.741]], "O": [[7.82, 3.792, 2.754], [9.95, 10.499, 7.498], [7.717, 5.414, 5.044], [2.156, 7.202, 3.194], [3.784, 2.048, 6.268], [3.406, 4.107, 0.079], [8.281, 1.55, 8.404], [10.168, 5.361, 3.275], [9.778, 1.409, 2.807], [6.812, 1.235, 3.087], [10.522, 7.958, 3.122], [2.424, 2.066, 8.663], [5.878, 10.42, 5.152], [10.125, 6.004, 0.727], [5.977, 2.798, 4.773], [0.22, 10.603, 4.578], [6.353, 5.24, 10.506], [4.85, 6.096, 6.575], [7.631, 6.421, 2.015], [6.093, 8.329, 1.125], [4.704, 10.172, 2.912], [3.87, 3.642, 2.899], [1.273, 2.262, 3.541], [8.01, 1.691, 0.194], [4.713, 8.732, 6.54], [10.573, 5.623, 6.203], [3.567, 9.165, 0.687], [8.386, 9.679, 9.723], [5.45, 2.62, 9.411], [8.583, 0.938, 5.306], [3.455, 8.686, 8.887], [7.385, 6.79, 7.654], [10.593, 1.141, 9.778], [6.181, 8.521, 9.514], [8.213, 9.964, 1.553], [0.492, 1.705, 6.167], [5.752, 2.822, 1.222], [8.47, 7.115, 10.065], [10.17, 3.536, 8.0], [5.798, 0.121, 0.316], [4.396, 6.572, 1.179], [8.809, 4.042, 10.449], [7.417, 9.622, 7.32], [3.25, 5.28, 4.829], [4.334, 6.427, 9.164], [2.439, 6.65, 7.036], [3.315, 1.336, 1.517], [1.254, 7.556, 0.641], [9.815, 7.875, 8.196], [2.078, 10.763, 7.174], [9.79, 3.344, 4.946], [6.554, 3.864, 7.347], [4.969, 7.526, 3.669], [5.556, 5.316, 3.045], [2.284, 10.762, 10.144], [2.736, 9.403, 4.645], [6.549, 1.212, 6.752], [1.901, 4.924, 2.212], [1.377, 9.936, 2.034], [4.728, 0.321, 8.123], [1.806, 3.816, 6.555], [4.043, 4.096, 7.912], [0.815, 6.281, 8.953], [0.602, 8.59, 6.026], [0.281, 9.219, 10.045], [1.117, 2.691, 0.596]]}}, "run_times": ["melt and quench on the learned potential PET-MAD-S 1.6 (with VASP's single points, to correct its pressure), 6 runs (100 atoms): 3,961 to 5,962 s each on 4 vCPUs (Intel Xeon).", "r²SCAN+rVV10 relaxation in VASP, 6 runs (100 atoms): 253 to 2,005 s each on 16 vCPUs (AMD EPYC, Intel Xeon).", "r²SCAN response to a field in VASP, 4 runs (100 atoms): 1,147 to 3,046 s each on 16 vCPUs (AMD EPYC, Intel Xeon).", "r²SCAN+rVV10 force constants in VASP, 4 runs (100 atoms): 424 to 751 s each on 16 vCPUs (AMD EPYC, Intel Xeon).", "r²SCAN+rVV10 elastic constants in VASP, 6 runs (100 atoms): 616 to 2,523 s each on 16 vCPUs (AMD EPYC, Intel Xeon).", "HSE06 levels in VASP, 4 runs (100 atoms): 127 to 232 s each on 16 vCPUs (AMD EPYC, Intel Xeon).", "r²SCAN optical spectrum in VASP, 4 runs (100 atoms): 659 to 996 s each on 16 vCPUs (AMD EPYC)."]}